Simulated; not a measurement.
{"formula": "MgGe2O5", "space_group": "P-1", "property": "electronic permittivity and Born charges", "method": {"name": "HSE06 perturbation theory, with the ions held, on the structure from r²SCAN", "program": "dft", "known_error": "In our tests of HSE06 on 19 crystals without moments, the electronic permittivity was typically 2% from the measured one, and at worst 35% too low."}, "notes": ["Those differ slightly, which adds to the error of any difference between the runs, and can by itself fail a check.", "The indices and the reflectance, at normal incidence, hold well below the gap and above the vibrations, and the polarisability is by Clausius and Mossotti's relation. A single permittivity is a mean over directions, and the single index and the reflectance follow from the mean electronic permittivity. The principal indices are listed lowest first, and the birefringence is their spread.", "Tensors have x along a and y in the plane of a and b, and a Born tensor is that of the atom at its site's listed position, with a row for each direction of the field. An element's sites are numbered in the structure's order.", "The structure's stability wasn't tested in HSE06.", "The remaining notes are on the crystal's structure and ground state.", "The gap in r²SCAN is typically 20 to 30% too narrow, by our tests."], "caution": "Some of these results are doubtful; see the notes after them.", "structure": {"cell": {"a": 5.081, "b": 5.491, "c": 6.727, "alpha": 105.87, "beta": 97.64, "gamma": 111.55}, "sites": [["Mg", "2i", 0.3628, 0.7321, 0.2604], ["Ge", "1a", 0, 0, 0], ["Ge", "1b", 0, 0, 0.5], ["Ge", "2i", 0.3083, 0.678, 0.7593], ["O", "2i", 0.0087, 0.356, 0.1507], ["O", "2i", 0.1215, 0.9542, 0.2504], ["O", "2i", 0.2847, 0.8559, 0.5776], ["O", "2i", 0.3122, 0.359, 0.6218], ["O", "2i", 0.408, 0.1965, 0.0045]], "relaxed_in": "r²SCAN", "starting_structure": "a guess, made by putting other elements into another crystal's structure, and relaxing or resizing it with learned potentials"}, "values": {"electronic_permittivity": 3.42, "refractive_index": 1.85, "principal_refractive_indices": [1.815, 1.858, 1.874], "birefringence": 0.059, "reflectance_below_the_gap": 0.089, "electronic_polarisability_Å3_per_formula_unit": 8.64, "electronic_permittivity_tensor": [[3.43, -0.08, 0.05], [-0.08, 3.36, 0.01], [0.05, 0.01, 3.47]], "born_charges_e": [{"site": "Mg", "mean": 2.24, "tensor": [[2.31, 0.06, 0.01], [0.07, 2.25, -0.04], [-0.13, -0.04, 2.16]]}, {"site": "Ge1", "mean": 4.1, "tensor": [[4.51, -0.09, -0.5], [-0.04, 3.63, -0.15], [0.51, 0.23, 4.17]]}, {"site": "Ge2", "mean": 4.3, "tensor": [[3.95, -0.43, -0.04], [-0.03, 4.48, -0.06], [0.41, 0.07, 4.47]]}, {"site": "Ge3", "mean": 3.46, "tensor": [[3.44, -0.12, 0.33], [-0.32, 3.54, 0.34], [-0.21, 0.12, 3.41]]}, {"site": "O1", "mean": -1.91, "tensor": [[-2.14, 0.11, 0.36], [0.02, -1.9, -0.29], [0.31, -0.35, -1.69]]}, {"site": "O2", "mean": -2.03, "tensor": [[-1.89, 0.06, 0.2], [0.02, -1.68, 0.49], [0.08, 0.45, -2.53]]}, {"site": "O3", "mean": -2.03, "tensor": [[-1.97, 0.41, -0.28], [0.44, -2.08, 0.4], [-0.29, 0.47, -2.04]]}, {"site": "O4", "mean": -1.97, "tensor": [[-1.68, 0.1, -0.08], [0.15, -2.54, -0.63], [-0.02, -0.62, -1.7]]}, {"site": "O5", "mean": -1.96, "tensor": [[-2.3, -0.36, -0.27], [-0.34, -1.64, -0.17], [-0.2, -0.18, -1.94]]}]}, "ground_state": {"method": "r²SCAN", "program": "dft", "energy_above_hull_meV_per_atom": 33, "magnetic_order": "none"}, "notes_on_the_results": {"notes": ["The field's k-mesh was a little too coarse. So HSE06's response is corrected by two thirds of the change that r²SCAN shows from that mesh to a converged one, since HSE06's electronic permittivity changed by about that share in our tests. Uncorrected, the mean electronic permittivity is 3.40.", "The remaining notes are on the crystal's structure and ground state.", "Learned potentials relaxed some other structures of this formula and put them higher, and DFT didn't calculate them, so one may still be lower."]}, "run_times": {"this_property": ["HSE06 single point (16 atoms, 18 k-points): 10 s on 16 vCPUs (AMD EPYC).", "HSE06 DFPT permittivity and Born charges with their ground state (16 atoms, 18 k-points): 3.9 min on 16 vCPUs (AMD EPYC).", "r²SCAN DFPT permittivity and Born charges with their ground state (16 atoms, 18 k-points): 20 s on 16 vCPUs (AMD EPYC).", "r²SCAN DFPT permittivity and Born charges with their ground state (16 atoms, 60 k-points, 60-point k-mesh for the density and further k-points of its own for the field's response): 16 s on 16 vCPUs (AMD EPYC).", "Together these used 75 vCPU-minutes."]}}